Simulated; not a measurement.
{"formula": "Ba12InC18H4", "space_group": "C2/m", "property": "electric field gradients and quadrupole couplings", "method": {"name": "r²SCAN+rVV10", "program": "dft", "known_error": "In our tests on 74 crystals, none a known magnet or with a U, 83 quadrupole couplings lay typically 10% from the measured ones, but small ones can be far off, and in four salts with nearly degenerate d orbitals Fe's Mössbauer splittings were mostly 1.6 to 3 times too large."}, "notes": ["The gradients are for atoms at rest. Vzz is the tensor's principal value of largest size. A coupling is the size of eQVzz/h, for the isotope's tabulated quadrupole moment Q (Stone, IAEA, INDC(NDS)-0833, 2021). A site's number counts its element's sites in the structure's order.", "Spin–orbit coupling is left out, which can move the gradients at and beside In. In our tests it moved some heavy elements' by next to nothing, and Bi's in Bi₂Se₃ by over half.", "The gradients are those of the magnetic state, whose order, uneven filling of the orbitals or slight distortion can give a site a gradient or an asymmetry that the structure's symmetry forbids. Where it makes a site's atoms differ, the largest is given. An NQR line leaves out the hyperfine field of that order, which would split it.", "Our tests had no ²H. Where water or a CH₃, NH₃ or NH₄ group turns, a measured coupling is an average, and can be far smaller.", "The remaining notes are on the crystal's structure and ground state.", "r²SCAN+rVV10 can give a metal moments that are too large, or that the real one lacks, and can choose the wrong order."], "caution": "Some of these results are doubtful; see the notes after them.", "structure": {"cell": {"a": 16.161, "b": 11.381, "c": 16.157, "beta": 90.45}, "sites": [["Ba", "4i", 0.0028, 0, 0.3071], ["Ba", "4i", 0.1893, 0, 0.5009], ["Ba", "4i", 0.3033, 0, 0.0001], ["Ba", "4i", 0.4959, 0, 0.8067], ["Ba", "8j", 0.095, 0.311, 0.5955], ["Ba", "8j", 0.0969, 0.1955, 0.0965], ["Ba", "8j", 0.1501, 0.1954, 0.847], ["Ba", "8j", 0.1558, 0.3047, 0.3468], ["In", "4i", 0.2515, 0, 0.25], ["C", "4g", 0, 0.3646, 0], ["C", "4h", 0, 0.1437, 0.5], ["C", "4i", 0.0153, 0, 0.8665], ["C", "4i", 0.0682, 0, 0.9289], ["C", "4i", 0.1297, 0, 0.9827], ["C", "4i", 0.1759, 0, 0.6795], ["C", "4i", 0.3171, 0, 0.8206], ["C", "4i", 0.3617, 0, 0.5207], ["C", "4i", 0.4247, 0, 0.5728], ["C", "4i", 0.4782, 0, 0.6346], ["C", "8j", 0.0566, 0.1538, 0.4421], ["C", "8j", 0.0579, 0.3566, 0.9435], ["C", "8j", 0.1709, 0.1153, 0.6745], ["C", "8j", 0.1783, 0.3848, 0.1749], ["H", "4e", 0.25, 0.25, 0], ["H", "4f", 0.25, 0.25, 0.5], ["H", "8j", 0.0031, 0.2502, 0.2487]], "relaxed_in": "r²SCAN+rVV10", "starting_structure": "a measured one from the Crystallography Open Database"}, "values": {"sites": {"Ba1": {"Vzz_1e21_V_per_m2": -13.0, "asymmetry": 0.86, "isotope": "137Ba", "quadrupole_coupling_size_MHz": 74.1, "highest_NQR_line_MHz": 41.4}, "Ba2": {"Vzz_1e21_V_per_m2": -13.4, "asymmetry": 0.84, "isotope": "137Ba", "quadrupole_coupling_size_MHz": 76.3, "highest_NQR_line_MHz": 42.4}, "Ba3": {"Vzz_1e21_V_per_m2": -14.9, "asymmetry": 0.74, "isotope": "137Ba", "quadrupole_coupling_size_MHz": 85.0, "highest_NQR_line_MHz": 46.2}, "Ba4": {"Vzz_1e21_V_per_m2": -14.1, "asymmetry": 0.79, "isotope": "137Ba", "quadrupole_coupling_size_MHz": 80.7, "highest_NQR_line_MHz": 44.3}, "Ba5": {"Vzz_1e21_V_per_m2": 10.2, "asymmetry": 0.86, "isotope": "137Ba", "quadrupole_coupling_size_MHz": 58.1, "highest_NQR_line_MHz": 32.5}, "Ba6": {"Vzz_1e21_V_per_m2": -12.4, "asymmetry": 0.98, "isotope": "137Ba", "quadrupole_coupling_size_MHz": 70.8, "highest_NQR_line_MHz": 40.7}, "Ba7": {"Vzz_1e21_V_per_m2": -11.8, "asymmetry": 0.96, "isotope": "137Ba", "quadrupole_coupling_size_MHz": 67.3, "highest_NQR_line_MHz": 38.4}, "Ba8": {"Vzz_1e21_V_per_m2": -13.3, "asymmetry": 0.81, "isotope": "137Ba", "quadrupole_coupling_size_MHz": 75.7, "highest_NQR_line_MHz": 41.8}, "In": {"Vzz_1e21_V_per_m2": 0.23, "asymmetry": 0.05, "isotope": "115In", "quadrupole_coupling_size_MHz": 4.33, "highest_NQR_line_MHz": 0.722}, "C1": {"Vzz_1e21_V_per_m2": -4.28, "asymmetry": 0.02}, "C2": {"Vzz_1e21_V_per_m2": -4.27, "asymmetry": 0.0}, "C3": {"Vzz_1e21_V_per_m2": 4.2, "asymmetry": 0.67}, "C4": {"Vzz_1e21_V_per_m2": -4.27, "asymmetry": 0.04}, "C5": {"Vzz_1e21_V_per_m2": 4.13, "asymmetry": 0.69}, "C6": {"Vzz_1e21_V_per_m2": -4.22, "asymmetry": 0.02}, "C7": {"Vzz_1e21_V_per_m2": -4.26, "asymmetry": 0.02}, "C8": {"Vzz_1e21_V_per_m2": 4.0, "asymmetry": 0.7}, "C9": {"Vzz_1e21_V_per_m2": -4.26, "asymmetry": 0.01}, "C10": {"Vzz_1e21_V_per_m2": 4.03, "asymmetry": 0.69}, "C11": {"Vzz_1e21_V_per_m2": -3.3, "asymmetry": 0.16}, "C12": {"Vzz_1e21_V_per_m2": 4.07, "asymmetry": 0.74}, "C13": {"Vzz_1e21_V_per_m2": 4.17, "asymmetry": 0.68}, "C14": {"Vzz_1e21_V_per_m2": 4.2, "asymmetry": 0.67}, "H1": {"Vzz_1e21_V_per_m2": -0.01}, "H2": {"Vzz_1e21_V_per_m2": 0.02}, "H3": {"Vzz_1e21_V_per_m2": -0.01}}}, "ground_state": {"method": "r²SCAN+rVV10", "program": "dft", "energy_above_hull_meV_per_atom": 183, "magnetic_order": "antiferromagnetic"}, "notes_on_the_results": {"notes": ["By Löwdin's projections, In's p orbital along the axis of Vzz holds 0.68 electrons, and the two across it 0.68 each on average. These counts move charge from anions to cations, so they compare only between sites with like neighbours, and to about 0.03 electron. In our tests an imbalance of under 0.2 electron followed the gradient poorly.", "At Ba1, Ba2, Ba3, Ba4, Ba5, Ba6, Ba7, Ba8, C1, C2, C3, C4, C5, C6, C7, C8, C9, C10, C11, C12, C13, C14, H1, H2 and H3, a coarser mesh of k-points may change the gradient by up to a quarter, or by 0.04 × 10²¹ V/m² where it is small.", "At H1 the asymmetry comes out as 0.91, and 2H's coupling and highest NQR line as 0.0008 and 0.0008 MHz. Only Vzz is given as a value, and it shows only that the gradient is near zero, since in a metal so small a one may be mostly the k-mesh's noise.", "At H2 the asymmetry comes out as 0.47, and 2H's coupling and highest NQR line as 0.0013 and 0.0012 MHz. Only Vzz is given as a value, and it shows only that the gradient is near zero, since in a metal so small a one may be mostly the k-mesh's noise.", "At H3 the asymmetry comes out as 0.57, and 2H's coupling and highest NQR line as 0.0007 and 0.0006 MHz. Only Vzz is given as a value, and it shows only that the gradient is near zero, since in a metal so small a one may be mostly the k-mesh's noise.", "Where the asymmetry is near 1, Vzz's sign and axis say little.", "The remaining notes are on the crystal's structure and ground state.", "Its volume ends 7% larger than in the measured structure from which it began, which is beyond the usual error.", "The crystal's relaxation began in space group Im-3 with 35 atoms in the primitive cell, and didn't keep that symmetry.", "Against the structure on which the magnetic orders were first compared, the lowest one's relaxation shifts atoms by up to 0.14 Å."]}, "run_times": {"this_property": ["r²SCAN+rVV10 single point with electric field gradients, with its SCF unconverged, 4 runs (140 atoms, spin-polarised): from 19 min (24 k-points) to 71 min (48 k-points) on 32 vCPUs (AMD EPYC), summing to 2.7 h.", "r²SCAN+rVV10 single point with electric field gradients, 2 runs (140 atoms, spin-polarised): 38 min (24 k-points) and 84 min (48 k-points) on 32 vCPUs (Intel Xeon).", "r²SCAN+rVV10 single point, with its SCF unconverged (140 atoms, 30 k-points, spin-polarised): 22 min on 32 vCPUs (AMD EPYC).", "r²SCAN+rVV10 single point (140 atoms, 30 k-points, spin-polarised): 77 min on 32 vCPUs (Intel Xeon).", "Together these used 204 vCPU-hours."]}}